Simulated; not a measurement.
{"formula": "Mg10Si3O14(OH)4", "space_group": "Pnnm", "property": "relaxed structure and ground state", "method": {"name": "BLYP", "program": "dft", "in_general": "The crystal is relaxed with density functional theory in a plane-wave PAW code, using BLYP, a GGA functional, with spin. DFT starts from a learned potential's guess (PET-MAD or PET-OMat) where that lies near the starting structure, and from the starting structure too where the guess goes far. A few collinear magnetic orders are tried wherever a moment survives, and the relaxation keeps the starting symmetry unless such an order lowers it. All this is at 0 K, for perfectly ordered crystals, without zero-point energy, spin–orbit coupling, a Hubbard U or long-range dispersion forces."}, "values": {"volume_Å3_per_atom": 9.35, "density_g_per_cm3": 3.14, "formation_energy_eV_per_atom": -2.573, "band_gap_eV": 5.0, "least_direct_gap_eV": 5.0, "magnetic_order": "none"}, "structure": {"cell": {"a": 5.193, "b": 14.214, "c": 8.868}, "sites": [["Mg", "4e", 0, 0, 0.3417], ["Mg", "4f", 0, 0.5, 0.3214], ["Mg", "4g", 0.3295, 0.1746, 0], ["Mg", "8h", 0.1588, 0.8229, 0.1765], ["H", "8h", 0.0781, 0.1922, 0.3972], ["Si", "2a", 0, 0, 0], ["Si", "4g", 0.0145, 0.3766, 0], ["O", "4g", 0.0083, 0.2593, 0], ["O", "4g", 0.2912, 0.5861, 0], ["O", "4g", 0.3046, 0.9209, 0], ["O", "8h", 0.0182, 0.2476, 0.3413], ["O", "8h", 0.1437, 0.0731, 0.1446], ["O", "8h", 0.1678, 0.4136, 0.1558]], "relaxed_in": "BLYP", "starting_structure": "a published one from the Crystallography Open Database, whose coordinates are uncertain", "before_relaxation": {"space_group": "Pnn2", "cell": {"a": 5.109, "b": 14.024, "c": 8.733}, "sites": [["Mg", "2a", 0, 0, 0], ["Mg", "2a", 0, 0, 0.317], ["Mg", "2b", 0, 0.5, 0.3339], ["Mg", "2b", 0, 0.5, 0.9755], ["Mg", "4c", 0.1539, 0.176, 0.8383], ["Mg", "4c", 0.1642, 0.1775, 0.4873], ["Mg", "4c", 0.1721, 0.3269, 0.1572], ["H", "4c", 0.1, 0.8, 0.0625], ["H", "4c", 0.18, 0.73, 0.2125], ["Si", "2a", 0, 0, 0.6548], ["Si", "4c", 0.0141, 0.6234, 0.6574], ["O", "4c", 0.0048, 0.7402, 0.6555], ["O", "4c", 0.012, 0.7552, 0.0005], ["O", "4c", 0.022, 0.7505, 0.3174], ["O", "4c", 0.144, 0.924, 0.5094], ["O", "4c", 0.147, 0.9298, 0.8006], ["O", "4c", 0.153, 0.5855, 0.5026], ["O", "4c", 0.185, 0.5889, 0.8146], ["O", "4c", 0.1931, 0.5783, 0.1575], ["O", "4c", 0.2088, 0.9153, 0.1689]]}}, "measured": ["Measured at an unlisted temperature: a = 5.089 Å, b = 13.968 Å and c = 8.696 Å (Pacalo and Parise, American Mineralogist 77, 681, 1992; COD 9001445). That crystal was made under high pressure. The relaxed volume is 5.9% larger. In the measured cell, the relaxed fractional coordinates put every atom within 0.09 Å of its measured place.", "The calculation began from the structure of COD 9007379 (Koch-Müller et al., Physics and Chemistry of Minerals, 2005)."], "notes_on_the_results": {"notes": ["Relaxed Mg₁₀Si₃O₁₄(OH)₄: space group Pnnm, 70 atoms in the primitive cell, 9.35 Å³ per atom, 3.14 g/cm³", "The crystal began in space group Pnn2 with 70 atoms in the primitive cell, and ended within 0.03 Å of this higher symmetry.", "Neighbours: Mg1, Mg2 and Mg3 have 6 O at 2.04 to 2.33 Å [MgO₆ octahedron, uneven bonds, angles 72 to 100°]. Mg4 has 6 O at 2.00 to 2.23 Å [MgO₆ octahedron, uneven bonds, angles 74 to 100°]. H has 1 O at 0.98 Å, and faces 1 O at 1.89 Å (O–H···O 177°). Si1 has 6 O (4 at 1.81 and 2 at 1.94 Å) [SiO₆ octahedron]. Si2 has 4 O (2 at 1.67 and 2 at 1.68 Å) [SiO₄ tetrahedron]. O1 and O6 have 1 Si at 1.67 to 1.68 Å and 3 Mg at 2.06 to 2.16 Å. O2 has 1 Si at 1.67 Å and 2 Mg at 2.15 Å. O3 has 1 Si at 1.94 Å and 5 Mg (2 at 2.19, 2 at 2.23 and 1 at 2.33 Å). O4 has 1 H at 0.98 Å and 3 Mg (2 at 2.00 and 1 at 2.04 Å). O5 has 1 Si at 1.81 Å and 4 Mg at 2.14 to 2.18 Å. The shortest Mg–Mg distance is 2.81 Å, Mg–Si 3.01 Å and Si–Si 3.51 Å.", "DFT ends in this structure both from the starting structure and from a learned potential's guess.", "Formation energy: −2.573 eV per atom, from hcp Mg (space group P6_3/mmc), H₂ molecules, Si (space group Fd-3m) and O₂ molecules.", "Magnetism: no moments survive from a start with parallel spins.", "Band gap (BLYP): 5.00 eV, direct, at Γ."]}, "run_times": {"this_calculation": ["The learned potential PET-MAD, first guess at the structure, which DFT may not use (70 atoms): 20 s on 4 vCPUs (AMD EPYC).", "BLYP single point, 3 runs (70 atoms): from 22 s (16 k-points, spin-polarised) to 49 s (60 k-points) on 16 vCPUs, summing to 1.8 min.", "BLYP relaxation, 2 runs (70 atoms): 25 s (12 k-points, 10 steps) and 27 s (16 k-points, 7 steps) on 16 vCPUs (AMD EPYC).", "BLYP single point with band energies, 2 runs (70 atoms, 16 k-points): 12 s (bands at 5 k-points) and 79 s (bands at 46 k-points) on 16 vCPUs (AMD EPYC).", "Together these used 68 vCPU-minutes."]}}